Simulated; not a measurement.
{"formula": "Ag7AsS6", "space_group": "P2_13", "property": "relaxed structure and ground state", "method": {"name": "PBE", "program": "dft", "in_general": "The crystal is relaxed with density functional theory in a plane-wave PAW code, using PBE, a GGA functional, with spin. DFT starts from a learned potential's guess (PET-MAD or PET-OMat) where that lies near the starting structure, and from the starting structure too where the guess goes far. A few collinear magnetic orders are tried wherever a moment survives, and the relaxation keeps the starting symmetry unless such an order lowers it. All this is at 0 K, for perfectly ordered crystals, without zero-point energy, spin–orbit coupling, a Hubbard U or long-range dispersion forces."}, "structure": {"cell": {"a": 10.627}, "sites": [["Ag", "4a", 0.3532, 0.3532, 0.3532], ["Ag", "12b", 0.0172, 0.2784, 0.0053], ["Ag", "12b", 0.0727, 0.8982, 0.7395], ["As", "4a", 0.7447, 0.7447, 0.7447], ["S", "4a", 0.2227, 0.2227, 0.2227], ["S", "4a", 0.4847, 0.4847, 0.4847], ["S", "4a", 0.8663, 0.8663, 0.8663], ["S", "12b", 0.133, 0.1185, 0.8673]], "relaxed_in": "PBE", "starting_structure": "a measured one from the Crystallography Open Database", "before_relaxation": {"space_group": "P2_13", "cell": {"a": 10.475}, "sites": [["Ag", "4a", 0.354, 0.354, 0.354], ["Ag", "12b", 0.009, 0.2733, 0.0185], ["Ag", "12b", 0.0746, 0.9034, 0.7349], ["As", "4a", 0.7527, 0.7527, 0.7527], ["S", "4a", 0.2202, 0.2202, 0.2202], ["S", "4a", 0.4868, 0.4868, 0.4868], ["S", "4a", 0.8736, 0.8736, 0.8736], ["S", "12b", 0.1234, 0.1279, 0.8575]]}}, "values": {"volume_Å3_per_atom": 21.43, "density_g_per_cm3": 5.66, "formation_energy_eV_per_atom": -0.075, "band_gap_eV": 0.47, "least_direct_gap_eV": 0.47, "magnetic_order": "none"}, "measured": ["Measured at an unlisted temperature: a = 10.475 Å (Pertlik, Journal of Solid State Chemistry, 1994; COD 9012202). The relaxed volume is 4.4% larger. In the measured cell, the relaxed fractional coordinates put every atom within 0.18 Å of its measured place."], "notes_on_the_results": {"notes": ["Relaxed Ag₇AsS₆: space group P2_13, 56 atoms in the primitive cell, 21.43 Å³ per atom, 5.66 g/cm³", "Neighbours: Ag1 has 2 S at 2.40 and 2.42 Å (180° apart) and 3 Ag at 3.04 Å. Ag2 has 4 S (3 at 2.52 to 2.56 and 1 at 3.23 Å) and 2 Ag at 3.02 and 3.05 Å [AgS₄, with angles of 88 to 130°]. Ag3 has 4 S at 2.53 to 2.85 Å and 3 Ag (1 at 3.02, 1 at 3.04 and 1 at 3.05 Å) [AgS₄, with angles of 93 to 134°]. As has 4 S (3 at 2.21 and 1 at 2.24 Å) [AsS₄ tetrahedron]. S1 has 7 Ag (1 at 2.40, 3 at 2.53 and 3 at 3.23 Å). S2 has 7 Ag (1 at 2.42, 3 at 2.53 and 3 at 2.85 Å). S3 and S4 have 1 As at 2.21 to 2.24 Å and 3 Ag at 2.52 to 2.78 Å.", "Formation energy: −0.075 eV per atom, from fcc Ag (space group Fm-3m), grey As (space group R-3m) and orthorhombic S₈ (space group Fddd).", "Magnetism: no moments survive from a start with parallel spins.", "Band gap (PBE): 0.47 eV, direct, at Γ."]}, "run_times": {"this_calculation": ["The learned potential PET-MAD, first guess at the structure, which DFT may not use (56 atoms): 13 s on 4 vCPUs (AMD EPYC).", "PBE single point (56 atoms, 3×3×3 k-mesh, spin-polarised): 29 s on 16 vCPUs (AMD EPYC).", "PBE single point (56 atoms, 32 k-points): 52 s on 4 vCPUs (AMD EPYC).", "PBE relaxation (56 atoms, 3×3×3 k-mesh, 6 steps): 39 s on 16 vCPUs (AMD EPYC).", "PBE single point with band energies, 2 runs (56 atoms, 3×3×3 k-mesh): 42 s (bands at 3 k-points) and 57 s (bands at 31 k-points) on 16 vCPUs.", "Together these used 49 vCPU-minutes."]}}